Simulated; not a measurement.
{"formula": "Ba2CaAlSi2", "space_group": "Ibam", "property": "magnetic ordering temperature, exchange couplings and magnons", "method": {"name": "r²SCAN linear response, with a classical Monte Carlo", "program": "The DFT code and UppASD 6.0.2"}, "notes": ["The spins are turned slightly, with all the electrons free to relax, and the energy is mapped on E = −Σ J e·e over pairs of unit vectors, so a positive J favours parallel spins.", "The response is on a k-mesh of 256 points, with 132 empty bands and a smearing of 0.1 eV.", "The model leaves out anisotropy, which can hold a collinear order against a small gain.", "The Curie–Weiss temperature is much rougher than an ordering temperature, and can have the wrong sign where couplings compete.", "A coupling's neighbours are the number of such pairs that an atom of its first site has, on average."], "caution": "Some of these results are doubtful; see the notes after them.", "structure": {"cell": {"a": 7.041, "b": 14.939, "c": 6.822}, "sites": [["Ba", "8j", 0.2173, 0.3229, 0], ["Ca", "4a", 0, 0, 0.25], ["Al", "4b", 0.5, 0, 0.25], ["Si", "8j", 0.2115, 0.59, 0]], "relaxed_in": "r²SCAN", "starting_structure": "a calculated one from the Alexandria database"}, "values": {"curie_temperature_K": null, "mean_field_temperature_K": null, "curie_weiss_temperature_K": 112, "model_keeps_the_order": false, "magnon_bandwidth_meV": null, "mean_spins_with_what_they_induce_μB": {"Ba": 0.4}, "chief_couplings": [{"pair": "Ba–Ba", "distance_Å": 4.07, "neighbours": 2, "J_meV": 8.6}, {"pair": "Ba–Ba", "distance_Å": 4.14, "neighbours": 2, "J_meV": 9.2}, {"pair": "Ba–Ba", "distance_Å": 4.58, "neighbours": 2, "J_meV": 3.0}, {"pair": "Ba–Ba", "distance_Å": 7.73, "neighbours": 2, "J_meV": -1.8}, {"pair": "Ba–Ba", "distance_Å": 7.98, "neighbours": 4, "J_meV": -2.3}, {"pair": "Ba–Ba", "distance_Å": 8.52, "neighbours": 2, "J_meV": -2.1}, {"pair": "Ba–Ba", "distance_Å": 8.93, "neighbours": 4, "J_meV": 0.8}, {"pair": "Ba–Ba", "distance_Å": 8.93, "neighbours": 4, "J_meV": 0.1}, {"pair": "Ba–Ba", "distance_Å": 10.78, "neighbours": 2, "J_meV": 1.9}]}, "ground_state": {"method": "r²SCAN", "program": "dft", "energy_above_hull_meV_per_atom": 72, "magnetic_order": "ferromagnetic", "kind_of_order_is_decided_in_this_method": false}, "notes_on_the_results": {"notes": ["No d or f shell in it has a moment of over 0.25 μB, so the model takes the atoms with the largest moments for its spins. Such moments needn't act as rigid spins, so its temperatures may be far off.", "In this calculation it is a metal.", "All of one atom's couplings add up to: Ba +28.9 meV. The model fades them out between 7 and 14 Å, and each sum is of the faded ones, though the chief couplings are given whole.", "Cooled in UppASD, the model ends in another collinear order, 3.7 meV per spin below this order. That gain is 20.4% of the cooled state's energy. In that state the Ba–Ba pairs at 4.07 Å that are parallel in this order have a mean cosine of 0.00, and the Ba–Ba pairs at 7.98 Å that are parallel in this order have a mean cosine of −1.00.", "In a classical Monte Carlo (UppASD) the cooled state orders at 81 K, against 140 K in mean field. Since that state isn't the collinear order that was calculated, neither of its temperatures is given as a value. Couplings from small turns may not hold so far from the calculated order, so they suggest only that turning some spins would lower it. Moments this small change their size as they turn, which the model leaves out, so the temperatures may be wrong by a factor of two or more.", "The remaining notes are on the crystal's structure and ground state.", "The magnetic order is undecided, since a rougher run with opposed spins, which are slight within the atomic spheres, ended near or below parallel spins and wasn't followed up. DFT often gives a metal weak moments that the real one lacks, so this one's may not be real."]}, "run_times": {"this_property": ["r²SCAN single point (12 atoms, 48 k-points, spin-polarised, light settings): 16 s on 4 vCPUs (AMD EPYC).", "r²SCAN single point with exchange couplings (12 atoms, 256 k-points, spin-polarised): 24 min on 16 vCPUs (AMD EPYC).", "UppASD, classical Heisenberg Monte Carlo temperature scan with the model's ground state (4 spins and 254 couplings per cell, supercells of some thousands of spins): 51 s on 16 vCPUs (AMD EPYC).", "Together these used 6.5 vCPU-hours."]}}